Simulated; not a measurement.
{"formula": "Mn3Sn", "space_group": "P6_3/mmc", "property": "dilute substitutional solute", "of": {"solute": "Ba"}, "method": {"name": "r²SCAN supercell, relaxed in a fixed cell and corrected for its strain", "program": "dft", "known_error": "In pure non-magnetic metals, plain r²SCAN missed 22 measured heats of solution by 0.13 eV on average and up to 0.5, 32 changes of volume by 0.6 Å³ and up to 3.8, with transition metals' the worst, and 18 bindings with a vacancy by 0.07 eV and up to 0.2, and all three heats at saturation were 0.3 to 0.7 eV too high; no compound was checked; no magnet was checked in this functional."}, "notes": ["One atom of Ba took the place of one of Mn or Sn in an antiferromagnetic supercell of 64 atoms that repeats every 10.9 Å, and the atoms were relaxed in the fixed cell. Each of six unlike sites was calculated.", "No site between the atoms was calculated. Each relaxation kept its starting symmetry, so a lower form with less would have been missed. Zero-point motion and the entropy of vibrations are left out.", "The values leave out spin–orbit coupling.", "The remaining notes are on the crystal's structure and ground state.", "A real form can lie above another if it is made at high pressure or temperature. DFT can also misrank two forms, as r²SCAN puts rutile above anatase, and hcp Co above bcc.", "r²SCAN can give a metal moments that are too large, or that the real one lacks, and can choose the wrong order.", "r²SCAN's large moments on Mn made several metals' volumes over 5% too large in our tests."], "caution": "The crystal's structure or ground state is in some doubt; see the notes after the results.", "values": {"replaces": "Mn", "heat_of_solution_from_its_element_eV": 2.84, "chemical_potential_of_the_replaced_atom_for_that_heat_from_its_element_eV": 0.0, "heat_of_solution_at_saturation_eV": 4.71, "change_of_volume_Å3_per_solute_atom": 34.8}, "structure": {"cell": {"a": 5.744, "c": 4.621}, "sites": [["Mn", "6h", 0.8381, 0.6762, 0.25], ["Sn", "2c", "1/3", "2/3", 0.25]], "relaxed_in": "r²SCAN", "starting_structure": "a measured one from the Crystallography Open Database"}, "ground_state": {"method": "r²SCAN", "program": "dft", "energy_above_hull_meV_per_atom": 17, "magnetic_order": "antiferromagnetic"}, "notes_on_the_results": {"notes": ["Its heat of solution on Mn is 2.84 eV, counted from bcc Ba (space group Im-3m). That is for the growth of the host that favours the solute most, with a chemical potential, counted from the element at 0 K, of 0.00 eV for Mn, in equilibrium with solid Mn₃Sn₂ from the Materials Project. It would be 3.08 eV on Mn, 3.26 eV on Mn, 3.32 eV on Sn, 3.43 eV on Mn and 3.73 eV on Sn, in the growth that favours each. At saturation the heat on Mn is 4.71 eV, with chemical potentials, counted from the elements at 0 K, of −1.87 eV for Ba and 0.00 eV for Mn, in equilibrium with elemental Mn and solid BaMn₂Sn₂ from the Materials Project. The higher that is, the less dissolves.", "Relaxing moves the nearest atoms: 8 Mn by 0.08 to 0.23 Å outwards; 4 Sn by 0.20 Å outwards on average. By the cell's stress and the host's bulk modulus, each atom of Ba would swell the crystal by 34.8 Å³, or 211% of a mean atom's volume. For the fixed cell's strain, 0.18 eV has been taken off its energy there. For so large a misfit, larger cells changed the heats by up to 0.2 eV in our tests. The Ba has next to no moment.", "The remaining notes are on the crystal's structure and ground state.", "The crystal lies 17 meV per atom above another structure of this formula, one built by analogy with a form of Ni₃Sn, in space group Pm-3m.", "A non-collinear magnetic order, of which none was calculated, is likely to be lower.", "In its magnetic order, a distortion strains the crystal by up to 0.4% and shifts atoms by up to 0.04 Å, which is averaged out in the structure that is given."]}, "run_times": {"this_property": ["Choice of a supercell: 2 s on 16 vCPUs (Intel Xeon).", "r²SCAN single point, 4 runs (spin-polarised): from 65 s (16 atoms, 756 k-points) to 11 min (64 atoms, 189 k-points) on 16 vCPUs (AMD EPYC), summing to 15 min.", "r²SCAN single point, 5 runs (64 atoms, 189 k-points, spin-polarised): 4.6 to 11 min each on 32 vCPUs, summing to 36 min.", "r²SCAN relaxation in a fixed cell, 12 runs (64 atoms, 16 k-points, spin-polarised): from 99 s (5 steps) to 3.9 min (8 steps) on 16 vCPUs (AMD EPYC), summing to 30 min.", "Together these used 31 vCPU-hours.", "Its runs, timed or not, include those on the perfect crystal, but not any shared ones behind its elements' energies and its competing phases."]}}